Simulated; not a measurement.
{"formula": "Rh6SiB2", "space_group": "Immm", "property": "electric field gradients and quadrupole couplings", "method": {"name": "r²SCAN", "program": "dft", "known_error": "In our tests on 74 crystals, 83 quadrupole couplings of various elements lay typically 10% from the measured ones, and within 25% four times in five, though small ones can be far off."}, "notes": ["The gradients are for atoms at rest. Vzz is the tensor's principal value of largest size. A coupling is the size of eQVzz/h, for the isotope's tabulated quadrupole moment Q (Stone, IAEA, INDC(NDS)-0833, 2021). A site's number counts its element's sites in the structure's order."], "caution": "Some of these results are doubtful; see the notes after them.", "values": {"sites": {"Rh1": {"Vzz_1e21_V_per_m2": 3.39, "asymmetry": 0.13}, "Rh2": {"Vzz_1e21_V_per_m2": 3.21, "asymmetry": 0.43}, "Rh3": {"Vzz_1e21_V_per_m2": -3.34, "asymmetry": 0.9}, "Si1": {"Vzz_1e21_V_per_m2": -2.72, "asymmetry": 0.01}, "Si2": {"Vzz_1e21_V_per_m2": -2.33, "asymmetry": 0.07}, "B1": {"Vzz_1e21_V_per_m2": 0.8, "asymmetry": 0.66, "Vzz_axis": "along b (towards a neighbouring B)", "isotope": "11B", "quadrupole_coupling_size_MHz": 0.79, "highest_NQR_line_MHz": 0.422}, "B2": {"Vzz_1e21_V_per_m2": 0.45, "asymmetry": 0.97, "Vzz_axis": "along b", "isotope": "11B", "quadrupole_coupling_size_MHz": 0.446, "highest_NQR_line_MHz": 0.255}}}, "structure": {"cell": {"a": 7.156, "b": 7.385, "c": 8.028}, "sites": [["Rh", "8l", 0, 0.189, 0.2364], ["Rh", "8m", 0.3136, 0, 0.3222], ["Rh", "8n", 0.2904, 0.187, 0], ["Si", "2a", 0, 0, 0], ["Si", "2c", 0.5, 0.5, 0], ["B", "4g", 0, 0.3563, 0], ["B", "4j", 0.5, 0, 0.1149]], "relaxed_in": "r²SCAN", "starting_structure": "a calculated one from the Alexandria database"}, "ground_state": {"method": "r²SCAN", "program": "dft", "energy_above_hull_meV_per_atom": 66, "magnetic_order": "none"}, "notes_on_the_results": {"notes": ["By Löwdin's projections, B1's p orbital along the axis of Vzz holds 0.73 electrons, and the two across it 0.88 each on average; B2's p orbital along the axis of Vzz holds 0.83 electrons, and the two across it 0.85 each on average. These counts move charge from anions to cations, so they compare only between sites with like neighbours, and to about 0.03 electron. In our tests an imbalance of under 0.2 electron followed the gradient poorly.", "At Rh1, Rh2, Rh3, Si1 and Si2, a coarser mesh of k-points may change the gradient by up to a quarter, or by 0.04 × 10²¹ V/m² where it is small.", "Where the asymmetry is near 1, Vzz's sign and axis say little."]}, "run_times": {"this_property": ["r²SCAN single point with electric field gradients, 2 runs (18 atoms): 11 s (432 k-points) and 25 s (10×10×10 k-mesh) on 16 vCPUs (Intel Xeon).", "r²SCAN single point (18 atoms, 432 k-points): 17 s on 16 vCPUs (Intel Xeon).", "Together these used 14 vCPU-minutes."]}}